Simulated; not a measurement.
{"formula": "La2CoRuSi2", "space_group": "P-4m2", "property": "relaxed structure and formation energy", "method": {"name": "r²SCAN", "program": "dft", "known_error": "On alloys and other crystals with few anions or none in our tests, it missed measured formation enthalpies by 0.05 eV per atom and volumes by 1.5% on average. Its competing phases and elements may have used any of our builds. Put on one zero, their energies agreed within 0.13 meV per atom in nine of ten, but about one magnetic run in fifty ended in another state."}, "notes": ["A learned potential took the relaxation's first steps, and DFT finished it. No distortion of lower symmetry was looked for, except any that an order of spins or orbitals brings, so the crystal may be unstable against one.", "The hull is built from a list of measured and predicted phases of these elements, in the same method. Most of those were relaxed by a learned potential and then loosely by DFT, which in a few left the potential's cell as it was.", "In our tests the cohesive energies of 22 transition metals missed by 0.4 eV per atom on average, and a compound carries its elements' errors in proportion.", "The states at the Fermi level are averaged over about 0.1 eV.", "Our list of phases has no other structure of this formula, so none was compared.", "r²SCAN puts the magnetic metals Cr, Fe and Co too low in energy beside many of their compounds, so one that has been made can seem unstable, most of all where that element is among its competing phases. In our tests, the formation energies of CoSb, Co₂P, Zr₂Co, HfCo₂, FeGe, FeSi and Cr₃Si lay about 0.1 to 0.2 eV per atom above measured ones, but those of Pt's alloys with Cr or Fe (CrPt₃, FePt, FePt₃ and Fe₃Pt) lay about as far below."], "values": {"formation_energy_eV_per_atom": -0.736, "energy_above_hull_meV_per_atom": 8, "cohesive_energy_eV_per_atom": 5.44, "band_gap_eV": 0.0, "states_at_fermi_level_per_eV_per_atom": 0.37, "unenhanced_sommerfeld_coefficient_mJ_per_K2_per_mol_of_atoms": 0.88, "density_g_per_cm3": 6.59, "volume_Å3_per_atom": 20.74, "magnetic_order": "none", "dimensions_of_bonding": 3, "is_polar": false, "nearest_neighbours_Å": {"Co–Si": 2.37, "Ru–Si": 2.37, "La–Co": 3.08}, "neighbours": {"La": "2 Co at 3.08 Å, 2 Ru at 3.08 Å, 6 Si (4 at 3.10, 1 at 3.50 and 1 at 3.90 Å) and 8 La (4 at 4.03 and 4 at 4.10 Å)", "Co": "4 Si at 2.37 Å, 4 Ru at 2.90 Å and 4 La at 3.08 Å", "Ru": "4 Si at 2.37 Å, 4 Co at 2.90 Å and 4 La at 3.08 Å", "Si": "2 Co at 2.37 Å, 2 Ru at 2.37 Å, 6 La (4 at 3.10, 1 at 3.50 and 1 at 3.90 Å) and 4 Si at 3.76 Å"}, "lowest_mixture_of_other_formulas": [{"formula": "LaCoSi", "space_group": "P4/nmm", "share_of_atoms": 0.5, "formation_energy_eV_per_atom": -0.642, "structure_is_from": "the Materials Project"}, {"formula": "LaRuSi", "space_group": "P4/nmm", "share_of_atoms": 0.5, "formation_energy_eV_per_atom": -0.846, "structure_is_from": "the Materials Project"}], "energy_above_that_mixture_meV_per_atom": 8}, "structure": {"cell": {"a": 4.1, "c": 7.403}, "sites": [["La", "2g", 0, 0.5, 0.3112], ["Co", "1a", 0, 0, 0], ["Ru", "1b", 0.5, 0.5, 0], ["Si", "2g", 0, 0.5, 0.8385]], "relaxed_in": "r²SCAN", "before_relaxation": {"source": "a calculated one from the Open Quantum Materials Database", "space_group": "P-4m2", "cell": {"a": 4.108, "c": 7.273}, "sites": [["La", "2g", 0, 0.5, 0.3179], ["Co", "1a", 0, 0, 0], ["Ru", "1b", 0.5, 0.5, 0], ["Si", "2g", 0, 0.5, 0.8316]]}}, "notes_on_the_results": {"notes": ["The formation energy is relative to double hcp La, ferromagnetic fcc Co (lower in r²SCAN than its usual form), hcp Ru and diamond Si.", "No lower state came from starting with parallel spins."]}, "run_times": {"relaxation_and_ground_state": ["The learned potential PET-OMat, first guess at the structure, which DFT may not use (6 atoms): 10 s on 4 vCPUs (Intel Xeon).", "r²SCAN single point, 5 runs (6 atoms): from 11 s (384 k-points, light settings) to 19 s (384 k-points, spin-polarised, light settings) on 4 vCPUs (AMD EPYC), summing to 79 s.", "r²SCAN relaxation (6 atoms, 294 k-points, 6 steps): 19 s on 4 vCPUs (AMD EPYC).", "r²SCAN single point with band energies (6 atoms, 384 k-points, bands at 160 k-points): 20 s on 4 vCPUs (AMD EPYC).", "Together these used 8.5 vCPU-minutes."]}}